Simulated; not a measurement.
{"formula": "PdAu14In", "space_group": "Amm2", "property": "relaxed structure and formation energy", "method": {"name": "r²SCAN", "program": "dft", "known_error": "On alloys and other crystals with few anions or none in our tests, it missed measured formation enthalpies by 0.05 eV per atom and volumes by 1.5% on average. Its competing phases and elements may have used any of our builds. Put on one zero, their energies agreed within 0.13 meV per atom in nine of ten, but about one magnetic run in fifty ended in another state."}, "notes": ["A learned potential took the relaxation's first steps, and DFT finished it. No distortion of lower symmetry was looked for, except any that an order of spins or orbitals brings, so the crystal may be unstable against one.", "The values with spin–orbit coupling rest on a further run, with no atom moved. All the others leave it out.", "The hull is built from a list of measured and predicted phases of these elements, in the same method. Most of those were relaxed by a learned potential and then loosely by DFT, which in a few left the potential's cell as it was.", "In our tests the cohesive energies of 22 transition metals missed by 0.4 eV per atom on average, and a compound carries its elements' errors in proportion.", "The states at the Fermi level are averaged over about 0.1 eV.", "A label such as Au1 counts that element's sites, in the structure's order.", "The formation energy is relative to fcc Pd (ferromagnetic in r²SCAN, unlike the real metal; the moments lower that metal by about 10 meV per Pd atom), fcc Au and tetragonal In.", "Our list of phases has no other structure of this formula, so none was compared."], "values": {"formation_energy_eV_per_atom": -0.069, "energy_above_hull_meV_per_atom": 10, "cohesive_energy_eV_per_atom": 3.47, "band_gap_eV": 0.0, "states_at_fermi_level_per_eV_per_atom": 0.29, "unenhanced_sommerfeld_coefficient_mJ_per_K2_per_mol_of_atoms": 0.69, "density_g_per_cm3": 17.62, "volume_Å3_per_atom": 17.55, "magnetic_order": "none", "formation_energy_with_spin_orbit_eV_per_atom": -0.069, "band_gap_with_spin_orbit_eV": 0.0, "states_at_fermi_level_with_spin_orbit_per_eV_per_atom": 0.3, "dimensions_of_bonding": 3, "is_polar": true, "nearest_neighbours_Å": {"Au–Au": 2.87, "Pd–In": 2.88}, "neighbours": {"Pd": "2 In at 2.88 Å and 10 Au at 2.90 to 2.93 Å [anticuboctahedron]", "Au1, Au2 and Au6": "12 Au at 2.88 to 2.96 Å [anticuboctahedron]", "Au3": "11 Au at 2.88 to 2.96 Å and 1 Pd at 2.93 Å [cuboctahedron]", "Au4": "11 Au (2 at 2.88, 4 at 2.91 and 5 at 2.93 Å) and 1 In at 2.95 Å [cuboctahedron]", "Au5": "8 Au at 2.87 to 2.94 Å, 2 Pd at 2.90 and 2.91 Å and 2 In at 2.90 and 2.91 Å [anticuboctahedron]", "Au7": "10 Au at 2.87 to 2.95 Å, 1 Pd at 2.92 Å and 1 In at 2.92 Å [cuboctahedron]", "In": "2 Pd at 2.88 Å and 10 Au at 2.90 to 2.95 Å [anticuboctahedron]"}, "lowest_mixture_of_other_formulas": [{"formula": "Au", "share_of_atoms": 0.688}, {"formula": "PdAu3In", "space_group": "Cmcm", "share_of_atoms": 0.312, "formation_energy_eV_per_atom": -0.251, "structure_is_from": "Alexandria"}], "energy_above_that_mixture_meV_per_atom": 10}, "structure": {"cell": {"a": 9.652, "b": 5.759, "c": 10.101}, "sites": [["Pd", "2a", 0, 0, 0], ["Au", "2b", 0.5, 0, 0.1668], ["Au", "2b", 0.5, 0, 0.6666], ["Au", "4c", 0.2485, 0, 0.8336], ["Au", "4c", 0.2507, 0, 0.3326], ["Au", "4d", 0, 0.2489, 0.2499], ["Au", "4e", 0.5, 0.2498, 0.4172], ["Au", "8f", 0.2485, 0.2488, 0.0824], ["In", "2a", 0, 0, 0.4999]], "relaxed_in": "r²SCAN", "before_relaxation": {"source": "a calculated one from the Alexandria database", "space_group": "Amm2", "cell": {"a": 9.565, "b": 5.835, "c": 10.369}, "sites": [["Pd", "2a", 0, 0, 0], ["Au", "2b", 0.5, 0, 0.1724], ["Au", "2b", 0.5, 0, 0.6726], ["Au", "4c", 0.2483, 0, 0.8373], ["Au", "4c", 0.2507, 0, 0.3358], ["Au", "4d", 0, 0.2488, 0.2499], ["Au", "4e", 0.5, 0.2497, 0.423], ["Au", "8f", 0.2486, 0.2487, 0.0858], ["In", "2a", 0, 0, 0.5]]}}, "notes_on_the_results": {"notes": ["The relaxed crystal is itself among the listed phases, one from Alexandria.", "No lower state came from starting with parallel spins."]}, "run_times": {"relaxation_and_ground_state": ["The learned potential PET-MAD, first guess at the structure, which DFT may not use (16 atoms): 11 s on 4 vCPUs (Intel Xeon).", "r²SCAN single point, 2 runs (16 atoms): 19 s (32 k-points, spin-polarised) and 34 s (120 k-points, light settings) on 4 vCPUs.", "r²SCAN single point, 3 runs (16 atoms): from 19 s (120 k-points, spin-polarised, light settings) to 1.9 min (768 k-points) on 16 vCPUs (Intel Xeon), summing to 2.8 min.", "r²SCAN relaxation, 2 runs (16 atoms): 26 s (128 k-points, 8 steps) and 86 s (768 k-points, 5 steps) on 16 vCPUs (Intel Xeon).", "r²SCAN single point with band energies (16 atoms, 180 k-points, bands at 148 k-points): 70 s on 16 vCPUs (Intel Xeon).", "r²SCAN single point with density of states (16 atoms, 75 k-points, 600-point k-mesh for the density of states): 39 s on 16 vCPUs (Intel Xeon).", "r²SCAN+SOC single point with density of states (16 atoms, 75 k-points, 600-point k-mesh for the density of states): 2.0 min on 16 vCPUs (Intel Xeon).", "Together these used 2.3 vCPU-hours."]}}